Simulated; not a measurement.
{"formula": "Nb2W3Mo2", "space_group": "R-3m", "property": "relaxed structure and formation energy", "method": {"name": "r²SCAN", "program": "dft", "known_error": "On alloys and other crystals with few anions or none in our tests, it missed measured formation enthalpies by 0.05 eV per atom and volumes by 1.5% on average. Its competing phases and elements may have used any of our builds. Put on one zero, their energies agreed within 0.13 meV per atom in nine of ten, but about one magnetic run in fifty ended in another state."}, "notes": ["A learned potential took the relaxation's first steps, and DFT finished it. No distortion of lower symmetry was looked for, except any that an order of spins or orbitals brings, so the crystal may be unstable against one.", "The values with spin–orbit coupling rest on a further run, with no atom moved. All the others leave it out.", "The hull is built from a list of measured and predicted phases of these elements, in the same method. Most of those were relaxed by a learned potential and then loosely by DFT, which in a few left the potential's cell as it was.", "In our tests the cohesive energies of 22 transition metals missed by 0.4 eV per atom on average, and a compound carries its elements' errors in proportion.", "The states at the Fermi level are averaged over about 0.1 eV.", "A label such as W1 counts that element's sites, in the structure's order.", "The formation energy is relative to bcc Nb, bcc W and bcc Mo.", "Our list of phases has no other structure of this formula, so none was compared."], "structure": {"cell": {"a": 4.517, "c": 19.381}, "sites": [["Nb", "6c", 0, 0, 0.4268], ["W", "3a", 0, 0, 0], ["W", "6c", 0, 0, 0.1441], ["Mo", "6c", 0, 0, 0.2853]], "relaxed_in": "r²SCAN", "before_relaxation": {"source": "a calculated one from the Alexandria database", "space_group": "R-3m", "cell": {"a": 4.538, "c": 19.468}, "sites": [["Nb", "6c", 0, 0, 0.4269], ["W", "3a", 0, 0, 0], ["W", "6c", 0, 0, 0.144], ["Mo", "6c", 0, 0, 0.2853]]}}, "values": {"formation_energy_eV_per_atom": -0.093, "energy_above_hull_meV_per_atom": 1, "cohesive_energy_eV_per_atom": 6.95, "band_gap_eV": 0.0, "states_at_fermi_level_per_eV_per_atom": 0.43, "unenhanced_sommerfeld_coefficient_mJ_per_K2_per_mol_of_atoms": 1.02, "density_g_per_cm3": 13.52, "volume_Å3_per_atom": 16.31, "magnetic_order": "none", "formation_energy_with_spin_orbit_eV_per_atom": -0.084, "band_gap_with_spin_orbit_eV": 0.0, "states_at_fermi_level_with_spin_orbit_per_eV_per_atom": 0.43, "dimensions_of_bonding": 3, "is_polar": false, "nearest_neighbours_Å": {"Nb–Mo": 2.74, "W–Mo": 2.74}, "neighbours": {"Nb": "4 Mo (1 at 2.74 and 3 at 2.75 Å), 9 W (3 at 2.79, 3 at 3.18 and 3 at 3.20 Å) and 1 Nb at 2.84 Å", "W1": "6 Mo at 2.77 Å, 2 W at 2.79 Å and 6 Nb at 3.18 Å", "W2": "4 Mo (1 at 2.74 and 3 at 3.20 Å), 4 W (3 at 2.75 and 1 at 2.79 Å) and 6 Nb (3 at 2.79 and 3 at 3.20 Å)", "Mo": "7 W (1 at 2.74, 3 at 2.77 and 3 at 3.20 Å), 4 Nb (1 at 2.74 and 3 at 2.75 Å) and 3 Mo at 3.21 Å"}, "lowest_mixture_of_other_formulas": [{"formula": "Nb3W2Mo3", "space_group": "Immm", "share_of_atoms": 0.49, "formation_energy_eV_per_atom": -0.117, "structure_is_by_analogy": true}, {"formula": "NbW5", "space_group": "Cmmm", "share_of_atoms": 0.306, "formation_energy_eV_per_atom": -0.05, "structure_is_from": "Alexandria"}, {"formula": "NbWMo2", "space_group": "Fm-3m", "share_of_atoms": 0.204, "formation_energy_eV_per_atom": -0.107, "structure_is_from": "OQMD"}], "energy_above_that_mixture_meV_per_atom": 1}, "notes_on_the_results": {"notes": ["The relaxed crystal is itself among the listed phases, one from Alexandria.", "No lower state came from starting with parallel or opposed spins."]}, "run_times": {"relaxation_and_ground_state": ["The learned potential PET-MAD, first guess at the structure, which DFT may not use (7 atoms): 13 s on 4 vCPUs (Intel Xeon).", "r²SCAN single point, 10 runs: from 5 s (7 atoms, 338 k-points, light settings) to 22 s (7 atoms, 320 k-points, spin-polarised, light settings) on 4 vCPUs, summing to 2.0 min.", "r²SCAN single point, 2 runs (14 atoms, 160 k-points, spin-polarised, light settings): 13 to 14 s each on 16 vCPUs (AMD EPYC).", "r²SCAN relaxation (7 atoms, 320 k-points, 5 steps): 15 s on 4 vCPUs (AMD EPYC).", "r²SCAN relaxation (7 atoms, 864 k-points, 5 steps): 7 s on 16 vCPUs (AMD EPYC).", "r²SCAN single point with band energies (7 atoms, 392 k-points, bands at 213 k-points): 14 s on 4 vCPUs (Intel Xeon 6975P-C).", "r²SCAN single point with density of states (7 atoms, 196 k-points, 1,568-point k-mesh for the density of states): 9 s on 4 vCPUs (AMD EPYC 9R45).", "r²SCAN+SOC single point with density of states (7 atoms, 196 k-points, 1,568-point k-mesh for the density of states): 11 s on 16 vCPUs (AMD EPYC).", "Together these used 23 vCPU-minutes."]}}